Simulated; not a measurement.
{"formula": "TaFeIrGa", "space_group": "F-43m", "property": "orbital make-up of the electronic states", "method": {"name": "r²SCAN, with Löwdin's projections of the states", "program": "our DFT code", "known_error": "In our tests on 61 crystals, our DFT code and VASP agreed within 0.05 eV on a centre and 1 point on a share nine times in ten, but another choice of orbitals often changes a share by 10 to 60% of itself, and typically moves a centre by 0.1 eV, or by 0.3 for an early metal's d and 0.7 for a metal's p."}, "notes": ["Our DFT code projects the states on free atoms' orbitals, made orthogonal by Löwdin's method, and our own script averages over energy, so counts and shares are approximate.", "A shell's centre is the mean energy of the middle 80% of its filled states, over all its element's atoms, and its marks are the means around their 10% and 90% points. Its count includes its share of the bonds, so a formally empty shell has one too.", "Energies are from the Fermi level, and states are counted down to −12 eV, or −17 for Ta 5d, Ga 4s and Ga 4p. A shell may have gaps between its marks, so its centre is a mean and needn't be a level. Weight in a distant band can pull a mark far out, and the centre too.", "Densities of states are of both spins, and are converged to about 5%, except beside narrow peaks and in dips. Those at the Fermi level are averaged over about 0.1 eV, so beside a steep edge they take in its tail.", "The rest of the states lies in shells that aren't named, such as most elements' outer s, or in no orbital, as between the atoms. Most metals' empty p shells aren't projected on, so their neighbours' counts and shares take in part of that weight.", "These states are calculated without spin–orbit coupling, which would split Ir 5d and Ta 5d.", "The remaining notes are on the crystal's structure and ground state.", "r²SCAN puts the magnetic metals Cr, Fe and Co too low in energy beside many of their compounds, so one that has been made can seem unstable, most of all where that element is among its competing phases.", "r²SCAN can give a metal moments that are too large, or that the real one lacks, and can choose the wrong order."], "caution": "The crystal's structure or ground state is in some doubt; see the notes after the results.", "structure": {"cell": {"a": 6.121}, "sites": [["Ta", "4a", 0, 0, 0], ["Fe", "4c", 0.25, 0.25, 0.25], ["Ir", "4d", 0.75, 0.75, 0.75], ["Ga", "4b", 0.5, 0.5, 0.5]], "relaxed_in": "r²SCAN", "starting_structure": "a calculated one from the Open Quantum Materials Database"}, "values": {"filled_shells": {"Ta 5d": {"electrons_per_atom": 3.9, "centre_eV": -3.46, "lower_mark_eV": -6.4, "upper_mark_eV": -1.1}, "Fe 3d": {"electrons_per_atom": 6.9, "centre_eV": -1.95, "lower_mark_eV": -4.2, "upper_mark_eV": -0.5}, "Ir 5d": {"electrons_per_atom": 7.9, "centre_eV": -3.85, "lower_mark_eV": -5.7, "upper_mark_eV": -1.5}, "Ga 4s": {"electrons_per_atom": 1.1, "centre_eV": -8.09, "lower_mark_eV": -9.8, "upper_mark_eV": -3.2}, "Ga 4p": {"electrons_per_atom": 2.6, "centre_eV": -4.25, "lower_mark_eV": -6.9, "upper_mark_eV": -1.3}}, "states_at_the_fermi_level_per_eV_per_atom": 0.29, "mean_states_per_eV_per_atom_in_ranges_from_the_fermi_level": {"−1.5 to 0 eV": 0.78, "−0.3 to 0 eV": 0.42, "0 to 0.3 eV": 0.26, "0 to 1.5 eV": 0.35}, "shares_at_the_fermi_level_percent": {"Fe 3d": 41, "Ir 5d": 20, "Ta 5d": 19, "Ga 4p": 12, "Ga 4s": 1, "the rest": 7}, "states_at_the_fermi_level_per_eV_per_atom_of_its_element": {"Ta 5d": 0.22, "Fe 3d": 0.47, "Ir 5d": 0.24, "Ga 4s": 0.015, "Ga 4p": 0.13}}, "ground_state": {"method": "r²SCAN", "program": "our DFT code", "energy_above_hull_meV_per_atom": 20, "magnetic_order": "antiferromagnetic"}, "notes_on_the_results": {"notes": ["Within 1.5 eV of the Fermi level the density of states, per eV and atom and averaged over about 0.1 eV, is highest (1.14) at −1.00 eV. Within 1.5 eV of the Fermi level it is lowest (0.23) at +0.80 eV.", "The remaining notes are on the crystal's structure and ground state.", "In its magnetic order, a distortion strains the crystal by up to 0.9%, which is averaged out in the structure that is given."]}, "run_times": {"this_property": ["Our DFT code, r²SCAN single point with density of states (8 atoms, 384 k-points, 2,475-point k-mesh for the density of states, spin-polarised): 24 s on 16 vCPUs (AMD EPYC)."]}}